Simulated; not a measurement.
{"formula": "SnTe2S6", "space_group": "C2/m", "property": "spin–orbit splittings at the band edges", "method": {"name": "r²SCAN with spin–orbit coupling", "program": "dft", "known_error": "In our tests on 11 semiconductors with no atom heavier than tellurium, r²SCAN's split-off energies were typically 5% under the measured ones (in Carrier and Wei, arXiv:cond-mat/0403409), while its gaps are usually too narrow, and its spin splittings have had only one test against measurement (Sakano et al., arXiv:1205.3005)."}, "notes": ["The bands, and so the gap, were made self-consistent with spin–orbit coupling, with no atom moved.", "The crystal has an inversion, which with time reversal keeps every level twofold, so no band's spins are split.", "Coordinates of k are in the reciprocal axes of the conventional cell.", "The remaining notes are on the crystal's structure and ground state.", "Without spin–orbit coupling, a narrow gap in r²SCAN+rVV10 of a compound of Sb, Te, Hg or Tl can be too wide as well as too narrow."], "structure": {"cell": {"a": 16.111, "b": 3.753, "c": 7.366, "beta": 100.21}, "sites": [["Sn", "2a", 0, 0, 0], ["Te", "4i", 0.3361, 0, 0.6772], ["S", "4i", 0.1585, 0, 0.0524], ["S", "4i", 0.1547, 0, 0.5658], ["S", "4i", 0.4973, 0, 0.7528]], "relaxed_in": "r²SCAN+rVV10", "starting_structure": "a calculated one from the Alexandria database"}, "values": {"r²SCAN_gap_without_the_coupling_eV": 0.9, "r²SCAN_gap_with_the_coupling_eV": 0.83, "valence_top_at": "near k = (0.56, 0.1, 0.36)", "conduction_bottom_at": "zone-boundary point k = (1, 0, −0.5)", "valence_spin_splitting_meV": 0, "valence_spin_splitting_coefficient_α_eV_Å": 0, "conduction_spin_splitting_meV": 0, "conduction_spin_splitting_coefficient_α_eV_Å": 0}, "ground_state": {"method": "r²SCAN+rVV10", "program": "dft", "energy_above_hull_meV_per_atom": 63, "magnetic_order": "none"}, "notes_on_the_results": {"notes": ["Without the coupling, neither edge is a threefold level that lies clear of the other bands, so no split-off energy is given."]}, "run_times": {"this_property": ["r²SCAN single point, 2 runs (9 atoms): 7 s (48 k-points) and 14 s (200 k-points) on 4 vCPUs (AMD EPYC).", "r²SCAN single point with band energies (9 atoms, 120 k-points, bands at 197 k-points): 10 s on 16 vCPUs (AMD EPYC).", "r²SCAN single point with band energies, 3 runs (9 atoms, 120 k-points): from 12 s (bands at 15 k-points) to 18 s (bands at 56 k-points) on 4 vCPUs (AMD EPYC), summing to 44 s.", "r²SCAN+SOC single point with band energies (9 atoms, 80 k-points, with a search for the band edges over many further k-points): 16 s on 16 vCPUs (AMD EPYC).", "Together these used 11 vCPU-minutes."]}}